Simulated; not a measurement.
{"formula": "NaNbO3", "space_group": "Pnma", "property": "band gap", "method": {"name": "HSE06, without phonons or spin–orbit coupling, but for the values that name the coupling", "program": "dft", "known_error": "In our tests on 25 oxides of early transition metals to which it gave 2 to 4 eV, HSE06 missed the measured gap, mostly an edge of absorption, by 0.4 eV on average, and was usually too wide."}, "notes": ["Coordinates of k are in the reciprocal axes of the conventional cell."], "values": {"band_gap_eV": 3.42, "gap_type": "direct", "valence_top_at": "Γ", "conduction_bottom_at": "Γ", "least_direct_gap_eV": 3.42, "band_gap_with_spin_orbit_eV": 3.39}, "measured": ["Measured on NaNbO3 (Pbcm): band gap 3.48 eV.", "Measured on NaNbO3 (Pbcm): band gap 3.4 eV (approximate typical value).", "Measured on NaNbO3 (Pbcm): smallest direct gap 4.45 eV (295 K, spectroscopic ellipsometry)."], "structure": {"cell": {"a": 5.525, "b": 7.773, "c": 5.454}, "sites": [["Na", "4c", 0.0277, 0.25, 0.495], ["Nb", "4a", 0, 0, 0], ["O", "4c", 0.4851, 0.25, 0.5706], ["O", "8d", 0.2117, 0.5362, 0.7106]], "relaxed_in": "r²SCAN", "starting_structure": "a calculated one from the Materials Project"}, "ground_state": {"method": "r²SCAN", "program": "dft", "energy_above_hull_meV_per_atom": 7, "band_gap_eV": 2.51, "magnetic_order": "none"}, "notes_on_the_results": {"notes": ["The valence bands are as high at a point near k = (0.1, 0, 0.13), to within 0.01 eV.", "The gap with spin–orbit coupling is HSE06's, less the 0.03 eV that the coupling takes from the gap in r²SCAN on this structure.", "The remaining notes are on the crystal's structure and ground state.", "The crystal lies 7 meV per atom above another structure of this formula, a measured one (COD 9013407) in space group R3c."]}, "run_times": {"this_property": ["HSE06 single point with band energies (20 atoms, 54 k-points, bands at 11 k-points): 45 s on 16 vCPUs (Intel Xeon).", "r²SCAN+SOC single point with band energies (20 atoms, 36 k-points, with a search for the band edges over many further k-points): 19 s on 16 vCPUs (Intel Xeon).", "Together these used 17 vCPU-minutes.", "Of these, the runs added for a study of the band edges with spin–orbit coupling (methods run: r²SCAN+SOC) used 5.1 vCPU-minutes.", "A calculation may also rest on runs that weren't added for it."]}}